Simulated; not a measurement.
{"formula": "AgAlCr4Se8", "space_group": "F-43m", "property": "magnetocrystalline anisotropy and orbital moments", "method": {"name": "r²SCAN with spin–orbit coupling, by second variation with a local stand-in for r²SCAN's exchange–correlation kernel in the spins' response", "program": "dft", "known_error": "We haven't tested its orbital moments against measurements."}, "notes": ["The crystal and its order are cubic, so to second order in the coupling no direction is favoured. The fourth-order constant that is left isn't calculated.", "Orbital moments are means over a site's atoms, within atomic spheres, in second variation, and positive where parallel to the atom's spin.", "The finest k-mesh has 64 points, with 166 empty bands and a smearing of 0.05 eV.", "An element's sites are numbered as they come in the structure.", "The remaining notes are on the crystal's structure and ground state.", "r²SCAN can choose the wrong magnetic order, or give one to a crystal that really has none."], "caution": "The crystal's structure or ground state is in some doubt; see the notes after the results.", "structure": {"cell": {"a": 10.638}, "sites": [["Ag", "4a", 0, 0, 0], ["Al", "4c", 0.25, 0.25, 0.25], ["Cr", "16e", 0.6285, 0.6285, 0.6285], ["Se", "16e", 0.3825, 0.3825, 0.3825], ["Se", "16e", 0.8615, 0.8615, 0.8615]], "relaxed_in": "r²SCAN", "starting_structure": "a calculated one, made by putting other elements into a structure from the Materials Project or the Crystallography Open Database and relaxing it with the learned potential PET-OMat"}, "values": {"anisotropy_constant_MJ_per_m3": null, "spin_magnetisation_T": 0.46, "orbital_moments_μB": {"spins along a": {"Ag": 0.004, "Cr": -0.004, "Se2": 0.004}}}, "ground_state": {"method": "r²SCAN", "program": "dft", "energy_above_hull_meV_per_atom": 0, "magnetic_order": "ferromagnetic"}, "notes_on_the_results": {"notes": ["Spin–orbit coupling is added to the collinear state by second variation. In r²SCAN the spin moments within atomic spheres are Ag −0.04, Cr 2.93, Se1 −0.06, Se2 −0.14 μB. Without spin–orbit coupling, and on a rough k-mesh, the gap is about 0.9 eV.", "The remaining notes are on the crystal's structure and ground state.", "Without a U, the gap in r²SCAN of a compound with moments on an open d shell can be several times too narrow."]}, "run_times": {"this_property": ["r²SCAN single point with force-theorem magnetic anisotropy (14 atoms, 4×4×4 k-mesh, spin-polarised): 85 s on 4 vCPUs (AMD EPYC)."]}}